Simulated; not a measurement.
{"material": "MgAl₂Se₄ on MoTe₂", "family": "stacked monolayers of unlike semiconductors", "design": {"first": "MoTe2", "second": "MgAl2Se4"}, "what": "The band offsets of one monolayer on another. The barrier for an electron is the second sheet's conduction edge less the first's, and for a hole the first's valence edge less the second's. Where a sheet's two faces are of different elements, the one named last faces the other sheet. A polar sheet's free structure may be given either way up. No sheet's stability was tested. Structures are Cartesian, in Å.", "method": "Each free sheet is relaxed in r²SCAN+rVV10 within its structure type, after a rough relaxation in PBEsol. Its band edges against the vacuum are HSE06's, with r²SCAN's shift by spin–orbit coupling. A slightly strained common cell, relaxed in r²SCAN+rVV10, adds the dipole that joining makes. It stands for a twisted or incommensurate stack, on which the spacing and binding depend. The sheets' mixing of states and screening of each other are left out, as are excitons, and an alloy is one ordered cell. All is in VASP, without spin polarisation.", "check_against_measurements": {"summary": "No barrier for electrons was scored against a measurement in this family. Five between dichalcogenides of Mo, W or Pt were missed by 0.07 eV on average (Baranowski 2017, Li 2021, Catanzaro 2023, Zhao 2024, Zhang 2025). The one that was found for another sheet, from MoS₂ into BN, is converted from two measurements for holes that disagree (Xing 2020, Huberich 2026), and the calculation is 1.3 eV under their mean. The barrier for holes failed its check, mostly through doubtful measurements that it missed by up to 2.8 eV, as from WSe₂ into SnS₂ (Zribi 2019). It was 0.4 to 0.5 eV too small into BN from three dichalcogenides (Ulstrup 2019, Sushko 2020, Magorrian 2022), and 0.4 too large from MoSe₂ into PbI₂ (Xiao 2020). From WS₂ into GaS it is 0.97 eV, against 0.58 for stoichiometric GaS and 0.92 for a sulphur-poor film (Lu 2021). The least change below is a guess from those misses. No binding energy was checked.", "properties": {"barrier for electrons": {"bar": "unchecked", "least_change_taken_as_resolved": "0.6 eV"}}, "failed": {"barrier for holes": "an error in a change of 1.12 eV, against a bar of 0.35 and 1.07 for predicting no change, mostly through three doubtful measurements among nine"}}, "caution": "Some of these results are doubtful; see the notes after them.", "first": {"name": "MoTe2", "formula": "MoTe2", "structure_type": "trigonal prisms, like MoS₂", "edges_against_the_facing_vacuum_eV": {"r2SCAN": {"valence": -5.036, "conduction": -3.867}, "HSE06": {"valence": -5.216, "conduction": -3.713}, "HSE06_with_spin_orbit_shift": {"valence": -5.084, "conduction": -3.716}}, "edges_in_this_cell's_zone": ["K", "K"], "gap_eV": 1.367, "least_direct_gap_eV": 1.367, "vacuum_rise_from_far_to_facing_side_eV": 0.0, "before_relaxing": {"symbols": ["Te", "Mo", "Te"], "cell": [[3.5894, 0.0, 0.0], [-1.7947, 3.108512, 0.0], [0.0, 0.0, 17.58497]], "positions": [[0.0, 2.072341, 7.0], [0.0, 0.0, 8.792485], [0.0, 2.072341, 10.58497]]}, "relaxed": {"symbols": ["Te", "Mo", "Te"], "cell": [[3.542262, 0.0, 0.0], [-1.771131, 3.067689, 0.0], [0.0, 0.0, 17.591053]], "positions": [[-0.0, 2.045126, 7.0], [-0.0, 0.0, 8.795526], [-0.0, 2.045126, 10.591053]]}}, "second": {"name": "MgAl2Se4", "formula": "MgAl2Se4", "structure_type": "octahedra between two planes of tetrahedra", "edges_against_the_facing_vacuum_eV": {"r2SCAN": {"valence": -5.153, "conduction": -3.225}, "HSE06": {"valence": -5.462, "conduction": -3.23}, "HSE06_with_spin_orbit_shift": {"valence": -5.329, "conduction": -3.228}}, "edges_in_this_cell's_zone": ["Γ", "Γ"], "gap_eV": 2.101, "least_direct_gap_eV": 2.101, "vacuum_rise_from_far_to_facing_side_eV": 0.0, "before_relaxing": {"symbols": ["Mg", "Se", "Se", "Al", "Al", "Se", "Se"], "cell": [[3.92225, 0.0, 0.0], [-1.961125, 3.396768, 0.0], [0.0, 0.0, 23.64387]], "positions": [[0.0, 0.0, 11.821935], [1.961125, 1.132256, 13.259772], [-0.0, 2.264512, 10.384098], [1.961125, 1.132256, 15.570261], [-0.0, 2.264512, 8.073609], [0.0, 0.0, 16.64387], [0.0, 0.0, 7.0]]}, "relaxed": {"symbols": ["Mg", "Se", "Se", "Al", "Al", "Se", "Se"], "cell": [[3.870182, 0.0, 0.0], [-1.935091, 3.351676, 0.0], [0.0, 0.0, 23.573022]], "positions": [[0.0, 0.0, 11.786511], [1.935091, 1.117225, 13.23052], [0.0, 2.234451, 10.342501], [1.935091, 1.117225, 15.516418], [0.0, 2.234451, 8.056604], [0.0, 0.0, 16.573022], [0.0, 0.0, 7.0]]}}, "alignment": "type I, with both carriers lowest in MoTe₂", "barriers_from_first_into_second_eV": {"electron": 0.425, "hole": 0.309}, "stack": {"principal_strains": [[-0.0181, -0.0181], [0.0191, 0.0191]], "spacing_A": 3.802, "rigid_binding_meV_per_A2": 13.98, "rise_of_second_sheet_by_the_dipole_eV": -0.064, "before_relaxing": {"symbols": ["Te", "Mo", "Te", "Te", "Mo", "Te", "Te", "Mo", "Te", "Te", "Mo", "Te", "Te", "Mo", "Te", "Te", "Mo", "Te", "Te", "Mo", "Te", "Te", "Mo", "Te", "Te", "Mo", "Te", "Mg", "Se", "Se", "Al", "Al", "Se", "Se", "Mg", "Se", "Se", "Al", "Al", "Se", "Se", "Mg", "Se", "Se", "Al", "Al", "Se", "Se", "Mg", "Se", "Se", "Al", "Al", "Se", "Se", "Mg", "Se", "Se", "Al", "Al", "Se", "Se", "Mg", "Se", "Se", "Al", "Al", "Se", "Se", "Mg", "Se", "Se", "Al", "Al", "Se", "Se"], "cell": [[10.434959, 0.0, 0.0], [-5.217479, 9.03694, 0.0], [0.0, 0.0, 30.593075]], "positions": [[0.0, 2.008209, 7.0], [0.0, 0.0, 8.795526], [0.0, 2.008209, 10.591053], [-1.73916, 5.020522, 7.0], [-1.73916, 3.012313, 8.795526], [-1.73916, 5.020522, 10.591053], [-3.47832, 8.032835, 7.0], [-3.47832, 6.024627, 8.795526], [-3.47832, 8.032835, 10.591053], [3.47832, 2.008209, 7.0], [3.47832, 0.0, 8.795526], [3.47832, 2.008209, 10.591053], [1.73916, 5.020522, 7.0], [1.73916, 3.012313, 8.795526], [1.73916, 5.020522, 10.591053], [0.0, 8.032835, 7.0], [0.0, 6.024627, 8.795526], [0.0, 8.032835, 10.591053], [6.956639, 2.008209, 7.0], [6.956639, 0.0, 8.795526], [6.956639, 2.008209, 10.591053], [5.21748, 5.020522, 7.0], [5.21748, 3.012313, 8.795526], [5.21748, 5.020522, 10.591053], [3.47832, 8.032835, 7.0], [3.47832, 6.024627, 8.795526], [3.47832, 8.032835, 10.591053], [7.763542, 2.751983, 18.806564], [5.52748, 3.182314, 17.362555], [6.272834, 1.030661, 20.250574], [5.52748, 3.182314, 15.076657], [6.272834, 1.030661, 22.536471], [7.763542, 2.751983, 14.020053], [7.763542, 2.751983, 23.593075], [4.782125, 5.333966, 18.806564], [2.546063, 5.764296, 17.362555], [3.291417, 3.612644, 20.250574], [2.546063, 5.764296, 15.076657], [3.291417, 3.612644, 22.536471], [4.782125, 5.333966, 14.020053], [4.782125, 5.333966, 23.593075], [4.036771, 1.460991, 18.806564], [1.800709, 1.891322, 17.362555], [-2.671417, 8.776609, 20.250574], [1.800709, 1.891322, 15.076657], [-2.671417, 8.776609, 22.536471], [4.036771, 1.460991, 14.020053], [4.036771, 1.460991, 23.593075], [1.800709, 7.915948, 18.806564], [-0.435354, 8.346279, 17.362555], [0.31, 6.194626, 20.250574], [-0.435354, 8.346279, 15.076657], [0.31, 6.194626, 22.536471], [1.800709, 7.915948, 14.020053], [1.800709, 7.915948, 23.593075], [1.055354, 4.042974, 18.806564], [-1.180708, 4.473305, 17.362555], [-0.435354, 2.321652, 20.250574], [-1.180708, 4.473305, 15.076657], [-0.435354, 2.321652, 22.536471], [1.055354, 4.042974, 14.020053], [1.055354, 4.042974, 23.593075], [0.31, 0.17, 18.806564], [8.508897, 0.600331, 17.362555], [4.036771, 7.485618, 20.250574], [8.508897, 0.600331, 15.076657], [4.036771, 7.485618, 22.536471], [0.31, 0.17, 14.020053], [0.31, 0.17, 23.593075], [-1.926063, 6.624957, 18.806564], [6.272834, 7.055288, 17.362555], [7.018188, 4.903635, 20.250574], [6.272834, 7.055288, 15.076657], [7.018188, 4.903635, 22.536471], [-1.926063, 6.624957, 14.020053], [-1.926063, 6.624957, 23.593075]]}, "relaxed": {"symbols": ["Te", "Mo", "Te", "Te", "Mo", "Te", "Te", "Mo", "Te", "Te", "Mo", "Te", "Te", "Mo", "Te", "Te", "Mo", "Te", "Te", "Mo", "Te", "Te", "Mo", "Te", "Te", "Mo", "Te", "Mg", "Se", "Se", "Al", "Al", "Se", "Se", "Mg", "Se", "Se", "Al", "Al", "Se", "Se", "Mg", "Se", "Se", "Al", "Al", "Se", "Se", "Mg", "Se", "Se", "Al", "Al", "Se", "Se", "Mg", "Se", "Se", "Al", "Al", "Se", "Se", "Mg", "Se", "Se", "Al", "Al", "Se", "Se", "Mg", "Se", "Se", "Al", "Al", "Se", "Se"], "cell": [[10.434959, 0.0, 0.0], [-5.217479, 9.03694, 0.0], [0.0, 0.0, 30.943634]], "positions": [[-0.003132, 2.007446, 7.0066], [0.001923, 0.002145, 8.82988], [-0.002198, 2.012284, 10.6528], [-1.73645, 5.018154, 7.006537], [8.692954, 3.00848, 8.82674], [-1.7387, 5.01383, 10.649031], [-3.479203, 8.034757, 7.006501], [6.963005, 6.025394, 8.822467], [-3.476578, 8.03182, 10.651175], [3.471584, 2.007426, 7.001299], [3.475451, 0.000825, 8.825404], [3.470273, 2.017707, 10.632939], [1.737421, 5.025484, 7.004136], [1.73234, 3.018586, 8.821591], [1.746478, 5.029644, 10.64181], [-0.001818, 8.032093, 7.007596], [-0.001317, 6.026076, 8.82829], [-0.005265, 8.03456, 10.651287], [6.958364, 2.002214, 7.003081], [6.956057, -0.005936, 8.826782], [6.946381, 2.000637, 10.640239], [5.22118, 5.022538, 7.0], [5.215772, 3.008556, 8.812857], [5.224863, 5.014264, 10.627853], [3.480978, 8.036332, 7.006004], [3.482762, 6.028339, 8.819724], [3.484143, 8.031473, 10.650527], [7.768166, 2.754261, 19.209123], [5.53522, 3.180801, 17.765063], [6.273496, 1.025293, 20.620789], [5.530619, 3.181572, 15.472584], [6.271731, 1.028925, 22.914103], [7.769132, 2.75896, 14.444714], [7.762957, 2.752496, 23.940225], [4.784172, 5.331076, 19.183868], [2.543971, 5.7626, 17.763859], [3.293118, 3.610503, 20.618788], [2.540753, 5.764462, 15.471525], [3.292775, 3.613441, 22.911913], [4.776546, 5.338001, 14.461836], [4.78275, 5.333916, 23.943351], [4.047914, 1.454773, 19.180201], [1.797528, 1.885125, 17.765234], [-2.668436, 8.779693, 20.621056], [1.797729, 1.887134, 15.473167], [-2.67121, 8.77688, 22.913947], [4.042795, 1.455828, 14.455367], [4.036598, 1.461403, 23.941539], [1.793256, 7.91052, 19.178227], [-0.435038, 8.345299, 17.759988], [0.308576, 6.196363, 20.619068], [-0.432283, 8.343718, 15.468292], [0.309555, 6.195792, 22.91282], [1.800282, 7.914785, 14.439573], [1.800548, 7.915343, 23.943329], [1.056745, 4.045667, 19.193163], [-1.179646, 4.475365, 17.766601], [-0.430205, 2.323362, 20.623431], [-1.180258, 4.474719, 15.473097], [-0.434936, 2.322906, 22.91708], [1.05192, 4.036111, 14.445305], [1.055649, 4.043573, 23.939438], [0.298936, 0.166353, 19.210162], [8.507019, 0.603152, 17.762713], [4.031076, 7.480488, 20.621888], [8.51145, 0.601631, 15.469641], [4.037027, 7.485571, 22.91584], [0.308606, 0.167953, 14.434613], [0.309381, 0.170865, 23.943634], [-1.926779, 6.631467, 19.181436], [6.271676, 7.058293, 17.764547], [7.01958, 4.908497, 20.620935], [6.274647, 7.06045, 15.472024], [7.018372, 4.904006, 22.914483], [-1.925458, 6.629492, 14.439679], [-1.926022, 6.62582, 23.943314]]}}, "notes_on_the_results": {"warnings": ["One barrier is too near zero for this method to settle the type of alignment."]}, "run_times": ["r²SCAN+rVV10 relaxation of a free sheet in VASP, on 9×9 k-points (3 atoms): 271 s on 16 vCPUs (Intel Xeon).", "r²SCAN and HSE06 bands of a free sheet in VASP, on 18×18 k-points (3 atoms): 262 s on 16 vCPUs (Intel Xeon).", "r²SCAN bands of a free sheet with spin–orbit coupling in VASP, on 36×36 k-points (3 atoms): 440 s on 16 vCPUs (Intel Xeon).", "r²SCAN+rVV10 relaxation of a free sheet in VASP, on 8×8 k-points (7 atoms): 272 s on 16 vCPUs (AMD EPYC).", "r²SCAN and HSE06 bands of a free sheet in VASP, on 12×12 k-points (7 atoms): 394 s on 16 vCPUs (AMD EPYC).", "r²SCAN bands of a free sheet with spin–orbit coupling in VASP, on 24×24 k-points (7 atoms): 183 s on 16 vCPUs (AMD EPYC).", "r²SCAN+rVV10 search for the stack's spacing in VASP, on 2×2 k-points (76 atoms): 2,138 s on 60 vCPUs (Intel Xeon).", "r²SCAN+rVV10 relaxation of the stack in VASP, on 2×2 k-points (76 atoms): 1,234 s on 60 vCPUs (Intel Xeon).", "r²SCAN+rVV10 energy and dipole of the stack in VASP, on 2×2 k-points (76 atoms): 711 s on 60 vCPUs (Intel Xeon).", "r²SCAN+rVV10 energy and dipole of the stack's lower sheet in VASP, on 2×2 k-points (27 atoms): 409 s on 60 vCPUs (Intel Xeon).", "r²SCAN+rVV10 energy and dipole of the stack's upper sheet in VASP, on 2×2 k-points (49 atoms): 406 s on 60 vCPUs (Intel Xeon)."]}